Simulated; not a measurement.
{"subject": "a clean grain boundary", "material": "Ir (fcc)", "boundary": "Σ21 (541)[-111] symmetric tilt boundary", "method": "Plane-wave PAW DFT in our DFT code, at 0 K, without vibrations or spin–orbit coupling. The cell is a periodic bicrystal of 80 atoms, with two equivalent boundaries about 12 Å apart. r²SCAN relaxed its atoms (to 0.01 eV/Å, from a shaken start in place of the program's test for saddles) and its third vector, with the other two held at r²SCAN's bulk lattice. The boundary's energy is the bicrystal's excess over the perfect crystal, on the same k-points in the plane. The work of separation is the energy to part one boundary into two faces in the same repeat, so it has no plastic work and no larger reconstruction. The faces are as the cut leaves them, and may keep part of the boundary. r²SCAN relaxed the faces on a coarser mesh, and their energy is on the bicrystal's. The values in PBEsol and RPBE are single points on r²SCAN's structures, scaled evenly to each method's own bulk volume. The bicrystal's mesh has 72 k-points, a Gaussian smearing of 0.15 eV is extrapolated to none, and the smooth cutoff's middle is 570 eV in r²SCAN, 450 eV in PBEsol and 450 eV in RPBE. The search for lower electronic states was on for these energies.", "search": "Potentials only proposed the structures. 610 trials, many with annealing, varied the grains' slide and the boundary's number of atoms, in repeats of up to 2 coincidence cells. Most ran on the learned potential NEP89, and the learned potential PET-MAD ranked the best. The first two searches, which were independent, ended on the same energy. r²SCAN relaxed 4 candidates, and this is the lowest that ended soundly, or the simplest within 0.003 J/m² plus 0.7% of it. The cut is the weakest that the potential found among 74 flat and wavy ones.", "lab_check": "This sort missed its lab check, of clean boundaries in metals. The median of three of our higher-energy boundaries stood for a polycrystal. The energies were measured hot, and ours are at 0 K. Works of separation are unchecked.", "our_tests": "These are of samples from all our crystals. Of 62 boundaries searched again, about three times as long and from other seeds, 4 fell by 3 to 5% in energy and no other by over 1%. In 30, grains 1.7 times as thick changed the energy by 1.3% on average (at most 6.5%), and the excess volume by 0.03 Å (10% of its mean). Relaxing 13 again, with no symmetry and the program's own tolerances and test for saddles, left 12 within 0.5%, while one grain of the other transformed. On six, VASP's r²SCAN was within 3% of our DFT code's in the work of separation, and in the energy within 4%, or 0.003 J/m² for a twin of 0.02.", "doubts": ["Some of these results are doubtful; see the notes after them."], "geometry": {"relation": "The upper grain is the lower one turned by 180° about the boundary's normal.", "disorientation_deg": 21.8, "lower_grain's_directions": {"x": "[-111]", "y": "[1-23]"}, "r²SCAN_lattice_constants_A": [3.845, 3.845, 3.845], "in_series": ["symmetric tilt about [-111], at 21.8° (the tilt angle, which is 0° on (110))"]}, "boundary_energy_J_m2": {"r²SCAN": 1.904, "PBEsol": 2.03, "RPBE": 1.722}, "work_of_separation_J_m2": {"r²SCAN": 4.41, "PBEsol": 4.72, "RPBE": 3.56}, "agreement": "The methods agree on the sign of the boundary's energy, and span 16% of r²SCAN's value. The methods agree on the sign of the work of separation, and span 26% of r²SCAN's value.", "r²SCAN_form": {"about": "A bond joins atoms within 3.28 Å. An atom is disturbed if its nearest shells, of twelve or more atoms, lie, as a root mean square, over a tenth of the shortest bond from their places in either grain. A hole's radius is the distance from its middle to the nearest nucleus. Counts are for one boundary.", "excess_volume_A3_per_A2": 0.36, "repeat_in_coincidence_cells": 1, "repeat's_area_A2": 47.9, "the_boundary's_plane_is": "a mirror", "disturbed_atoms_per_nm2": 33.4, "net_bonds_missing_per_nm2": 18.8, "bonds_cut_in_separation_per_nm2": 43.8, "shortest_distances_A": {"bicrystal": {"Ir–Ir": 2.39}, "bulk": {"Ir–Ir": 2.72}}, "roomiest_hole's_radius_A": {"bicrystal": 2.25, "bulk": 1.92}}, "r²SCAN_sites": {"about": "The 12 most disturbed of the boundary's unlike sites, and then the bulk's.", "columns": ["element", "height_over_the_boundary_A", "in_each_repeat", "bonds", "shortest_bond_A", "mean_bond_A", "voronoi_volume_A3", "bader_charge_e"], "rows": [["Ir", 0.0, 1, 10, 2.55, 2.64, 14.5, -0.04], ["Ir", 0.0, 1, 10, 2.64, 2.86, 17.4, 0.01], ["Ir", 1.19, 2, 10, 2.39, 2.64, 14.4, -0.01], ["Ir", 0.0, 1, 12, 2.73, 2.86, 17.0, -0.04], ["Ir", 0.0, 1, 12, 2.71, 2.75, 14.7, -0.01], ["Ir", 2.08, 2, 10, 2.63, 2.73, 16.3, 0.0], ["Ir", 1.29, 2, 11, 2.59, 2.71, 14.8, 0.0], ["Ir", 1.72, 2, 11, 2.62, 2.74, 15.2, 0.01], ["Ir", 1.4, 2, 12, 2.64, 2.76, 14.8, -0.02], ["Ir", 2.52, 2, 11, 2.55, 2.69, 14.3, 0.0], ["Ir", 3.24, 2, 12, 2.66, 2.76, 14.8, 0.0], ["Ir", 3.7, 2, 12, 2.56, 2.71, 14.1, 0.0], ["Ir", "bulk", null, 12, 2.72, 2.72, 14.2, 0.0]]}, "r²SCAN_other_forms": [{"repeat_in_coincidence_cells": 1, "boundary_energy_J_m2": 1.92, "excess_volume_A3_per_A2": 0.34}, {"repeat_in_coincidence_cells": 1, "boundary_energy_J_m2": 1.92, "excess_volume_A3_per_A2": 0.39}], "r²SCAN_structure": {"about": "The relaxed bicrystal, in Cartesian Å. One boundary lies at z = 12.23, and the other at about 0.", "cell": [[6.66, 0.0, 0.0], [0.0, 7.193, 0.0], [0.0, 0.0, 24.458]], "atoms": ["Ir 2.18 4.30 0.00", "Ir 0.00 5.94 0.00", "Ir 4.15 0.07 0.00", "Ir 4.43 2.70 0.00", "Ir 2.23 1.78 1.19", "Ir 0.00 3.32 1.29", "Ir 4.46 4.95 1.40", "Ir 2.20 6.41 1.72", "Ir 6.64 0.75 2.08", "Ir 4.47 2.30 2.52", "Ir 2.21 3.87 2.74", "Ir 6.65 5.43 2.93", "Ir 4.44 6.93 3.24", "Ir 2.23 1.25 3.70", "Ir 0.00 2.80 3.93", "Ir 4.44 4.37 4.15", "Ir 2.21 5.90 4.44", "Ir 0.00 0.24 4.78", "Ir 4.44 1.79 5.13", "Ir 2.22 3.33 5.39", "Ir 0.00 4.88 5.63", "Ir 4.43 6.41 5.89", "Ir 2.23 0.78 6.34", "Ir 6.66 2.31 6.60", "Ir 4.44 3.86 6.84", "Ir 2.22 5.41 7.10", "Ir 6.66 6.95 7.45", "Ir 4.45 1.29 7.79", "Ir 2.22 2.82 8.07", "Ir 6.65 4.40 8.30", "Ir 4.43 5.94 8.53", "Ir 2.22 0.26 8.99", "Ir 0.01 1.77 9.30", "Ir 4.45 3.32 9.49", "Ir 2.19 4.89 9.71", "Ir 0.02 6.44 10.15", "Ir 4.46 0.78 10.51", "Ir 2.20 2.25 10.83", "Ir 6.66 3.87 10.94", "Ir 4.43 5.41 11.03", "Ir 2.23 4.49 12.23", "Ir 4.48 2.90 12.23", "Ir 6.66 1.25 12.23", "Ir 2.51 7.12 12.23", "Ir 4.43 5.41 13.42", "Ir 6.66 3.87 13.52", "Ir 2.20 2.25 13.62", "Ir 4.46 0.78 13.95", "Ir 0.02 6.44 14.31", "Ir 2.19 4.89 14.75", "Ir 4.45 3.32 14.97", "Ir 0.01 1.77 15.16", "Ir 2.22 0.26 15.46", "Ir 4.43 5.94 15.93", "Ir 6.65 4.40 16.16", "Ir 2.22 2.82 16.38", "Ir 4.45 1.29 16.67", "Ir 6.66 6.95 17.01", "Ir 2.22 5.41 17.36", "Ir 4.44 3.86 17.62", "Ir 6.66 2.31 17.86", "Ir 2.23 0.78 18.12", "Ir 4.43 6.41 18.57", "Ir 0.00 4.88 18.83", "Ir 2.22 3.33 19.07", "Ir 4.44 1.79 19.33", "Ir 0.00 0.24 19.68", "Ir 2.21 5.90 20.02", "Ir 4.44 4.37 20.30", "Ir 0.00 2.80 20.53", "Ir 2.23 1.25 20.76", "Ir 4.44 6.93 21.22", "Ir 6.65 5.43 21.53", "Ir 2.21 3.87 21.72", "Ir 4.47 2.30 21.94", "Ir 6.64 0.75 22.38", "Ir 2.20 6.41 22.74", "Ir 4.46 4.95 23.06", "Ir 0.00 3.32 23.16", "Ir 2.23 1.78 23.26"]}, "notes_on_the_results": {"doubts": ["With all its atoms free, the cleaved cell's thin grains or its second boundary changed, and r²SCAN's work of separation was 4.37 J/m². So the half of it around that boundary was held, which can leave the work a few per cent high.", "On the final mesh the cleaved cell has a force of 0.7 eV/Å left, counting its held atoms."]}, "run_times": ["search for the boundary's low forms, on the learned potential NEP89 (in LAMMPS) and the learned potential PET-MAD, 2 runs: 353 to 412 s each on 16 vCPUs (AMD EPYC).", "r²SCAN relaxation of the bulk, in our DFT code (1 atoms): 14 s on 16 vCPUs (AMD EPYC).", "r²SCAN relaxation of one form of the boundary, with single points of it and of the perfect crystal, in our DFT code, 3 runs (80 to 84 atoms): 520 to 774 s each on 16 vCPUs (AMD EPYC).", "r²SCAN relaxation of one form of the boundary, with single points of it and of the perfect crystal, in our DFT code (160 atoms): 572 s on 32 vCPUs (AMD EPYC).", "r²SCAN single points of the bicrystal and the perfect crystal, in our DFT code, 2 runs (80 atoms): 1,852 to 2,056 s each on 16 vCPUs (AMD EPYC).", "search for the weakest cut, on the learned potential PET-MAD, 2 runs (80 atoms): 118 to 121 s each on 16 vCPUs (AMD EPYC).", "r²SCAN relaxation and single point of the cleaved cell, in our DFT code, 3 runs (80 atoms): 2,514 to 3,682 s each on 16 vCPUs (AMD EPYC).", "PBEsol relaxation of the bulk, in our DFT code (1 atoms): 16 s on 16 vCPUs (AMD EPYC).", "PBEsol single points of the bicrystal and the perfect crystal, in our DFT code (41 atoms): 531 s on 16 vCPUs (AMD EPYC).", "PBEsol single point of the cleaved cell, in our DFT code (80 atoms): 611 s on 16 vCPUs (AMD EPYC).", "RPBE relaxation of the bulk, in our DFT code (1 atoms): 12 s on 16 vCPUs (AMD EPYC).", "RPBE single points of the bicrystal and the perfect crystal, in our DFT code (41 atoms): 613 s on 16 vCPUs (AMD EPYC).", "RPBE single point of the cleaved cell, in our DFT code (80 atoms): 735 s on 16 vCPUs (AMD EPYC).", "r²SCAN single points of the bicrystal and the perfect crystal, in our DFT code, in which at least one calculation stopped for want of memory: 1,371 s on 16 vCPUs (AMD EPYC).", "r²SCAN single points of the bicrystal and the perfect crystal, in our DFT code (84 atoms): 3,022 s on 32 vCPUs (Intel Xeon)."]}